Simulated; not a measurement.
{"material": "Pnma YCuS₂(001) on Pnma GeSe(100)", "family": "junctions of semiconductors and insulators", "design": {"substrate": "GeSe", "film": "YCuS2", "fit": 1}, "method": "One abrupt interface between two stoichiometric slabs in vacuum, at 0 K, with the film strained to the substrate. Indices are on the axes of each space group's standard setting. Each crystal was relaxed beforehand in r²SCAN+rVV10 in VASP. The learned potential PET-MAD ranked its faces and endings, and with D3 chose the arrangement, and but for magnetic metals and some other magnets set the film's thinning and inner displacements and each slab's far face, which DFT holds as they are. r²SCAN+rVV10 in our DFT code (PAW, 480 eV, dipole correction) relaxed up to 6 Å on each side of the interface, and the same atoms of each slab alone, for up to three pairs of endings. The values are those of the pair with the highest work of separation less the cost of its two cuts, which is the potential's less what the bare slabs gain in DFT. Band edges are those of the unstrained bulk crystals in HSE06, plus any spin–orbit shift from r²SCAN in VASP, lined up by the atoms' potentials in each slab's middle, and followed to the interface along any field there.", "check_against_measurements": {"summary": "The valence offsets were compared with published measurements on 103 pairs, whatever face was measured, and the conduction offsets on 40, many of them derived from measured gaps. They were 0.91 and 0.93 eV off (root mean square). Half of the valence offsets were within 0.38 eV, but 19 missed by over 1 eV, and the worst by 3.9 eV. Sorted afterwards, those with a face that is said to be made neutral by a partly filled plane, or with a warning of a field, did no better than predicting no change, and those with a gap of over 6 eV were about 1.2 eV off. The work and the dipole are unchecked. About a fifth of the library was added after this comparison: most of its magnets, ordered alloys and semimetals, every crystal of over 24 atoms, and those with Pr, Nd or a noble gas.", "properties": {"valence offset": {"bar": "missed, with a mean error in a change of 0.92 eV, against a bar of 0.35 and 1.76 for predicting no change", "least_change_taken_as_resolved": "0.95 eV"}, "conduction offset": {"bar": "missed, with a mean error in a change of 0.70 eV, against a bar of 0.35 and 1.42 for predicting no change", "least_change_taken_as_resolved": "0.95 eV"}}}, "warnings": ["Nothing tests how far the two crystals would react in time, or whether this interface could be grown. Other faces, endings or oxygen contents can give very different values."], "caution": "Some of these results are doubtful; see the notes after them.", "substrate": {"formula": "GeSe", "space_group": "Pnma", "lattice_lengths_A": [10.904, 3.785, 4.571], "face": "(100)", "cells_in_the_ending": 1, "outer_planes_before_relaxing": "GeSe, GeSe at 2.6 Å", "on_the_relaxed_bare_face": "each element's outermost atom lies at a depth of 0.0 Å for Ge and 0.2 Å for Se", "hse06_gap_eV": 1.33, "r2scan_rvv10_gap_without_spin_orbit_coupling_eV": 1.04, "spin_orbit_coupling_included": true, "bare_ionisation_energy_eV": 4.97, "bare_electron_affinity_eV": 3.63}, "film": {"formula": "YCuS2", "space_group": "Pnma", "lattice_lengths_A": [13.398, 3.93, 6.229], "face": "(001)", "cells_in_the_ending": 1, "outer_planes_before_relaxing": "Cu, S₂ at 0.8 Å, Y₂ at 2.3 Å (the cut goes through a plane of S₄, and leaves it partly filled, with S₂)", "on_the_relaxed_bare_face": "each element's outermost atom lies at a depth of 0.0 Å for Cu, 0.3 Å for S and 1.8 Å for Y", "note": "The lattice lengths are the unstrained crystal's, and the bare levels the strained film's.", "hse06_gap_eV": 2.65, "r2scan_rvv10_gap_without_spin_orbit_coupling_eV": 1.89, "spin_orbit_coupling_included": true, "bare_ionisation_energy_eV": 6.24, "bare_electron_affinity_eV": 3.58}, "fit": "1 cell of YCuS₂(001) on 3 of GeSe(100), with [010] along [010], in 51.9 Å² and 108 atoms; the film is strained by +2.4% and −3.7% in the plane and +0.3% along its normal", "values": {"valence_offset_eV": -1.06, "conduction_offset_eV": 0.26, "work_of_separation_J_per_m2": 0.4, "shortest_distance_across_A": 2.42, "interface_dipole_eV": 0.22, "alignment": "straddling (type I), with the lower conduction edge in GeSe and the higher valence edge in GeSe"}, "standard_errors": {}, "definitions": {"valence_offset_eV": "The film's valence edge less the substrate's.", "conduction_offset_eV": "The film's conduction edge less the substrate's.", "work_of_separation_J_per_m2": "The energy to part the interface into two relaxed slabs, with the film still strained.", "shortest_distance_across_A": "The shortest distance between an atom of the substrate and one of the film.", "interface_dipole_eV": "How far joining raises the film's levels against the substrate's, from where a common vacuum level puts them."}, "search": ["the learned potential PET-MAD, with D3's dispersion, relaxed 32 placings, and has a work of separation of 0.42 J/m² for this one", "GeSe ends, before relaxing and in one cell of its face, in GeSe, GeSe at 2.6 Å", "YCuS₂ ends, before relaxing and in one cell of its face, in Cu, S₂ at 0.8 Å, Y₂ at 2.3 Å (the cut goes through a plane of S₄, and leaves it partly filled, with S₂)"], "other_endings": [], "bonding": "shortest distance across 2.42 Å (Cu–Ge, the film's atom first); contacts within 1.17 times their covalent radii and 0.7 Å of both atoms' shortest: Cu–Ge 1.9 per nm² at 2.42 Å", "structure": {"cell_A": [[3.785, 0.0, 0.0], [0.0, 13.713, 0.0], [0.0, 0.0, 60.48]], "symbols": "Ge Se Se Ge Ge Se Se Ge Ge Se Se Ge Ge Se Se Ge Ge Se Se Ge Ge Se Se Ge Ge Se Se Ge Ge Se Se Ge Ge Se Se Ge Ge Se Se Ge Ge Se Se Ge Ge Se Se Ge Ge Se Se Ge Ge Se Se Ge Ge Se Se Ge Cu S S Y Y Cu S S S S Cu Y Y Cu S S S S Cu Y Y Cu S S S S Cu Y Y Cu S S S S Cu Y Y Cu S S S S Cu Y Y S S Cu", "substrate_atoms": 60, "positions_from_the_learned_potential_A": [[2.83, 2.82, 6.84], [0.94, 4.54, 7.05], [2.84, 2.26, 9.31], [0.94, 0.55, 9.53], [2.84, 4.04, 12.35], [0.95, 2.34, 12.62], [2.84, 0.05, 14.85], [0.95, 1.75, 15.12], [2.84, 2.82, 17.81], [0.95, 4.52, 18.07], [2.84, 2.23, 20.3], [0.95, 0.53, 20.57], [2.84, 4.04, 23.26], [0.95, 2.34, 23.53], [2.84, 0.05, 25.75], [0.95, 1.75, 26.02], [2.89, 2.85, 28.79], [1.0, 4.54, 29.08], [2.89, 2.21, 31.28], [1.0, 0.55, 31.47], [2.83, 7.39, 6.84], [0.94, 9.11, 7.05], [2.84, 6.83, 9.31], [0.94, 5.12, 9.53], [2.84, 8.61, 12.35], [0.95, 6.91, 12.62], [2.84, 4.62, 14.85], [0.95, 6.33, 15.12], [2.84, 7.39, 17.81], [0.95, 9.09, 18.07], [2.84, 6.81, 20.3], [0.95, 5.1, 20.57], [2.84, 8.61, 23.26], [0.95, 6.91, 23.53], [2.84, 4.62, 25.75], [0.95, 6.33, 26.02], [2.9, 7.43, 28.85], [1.0, 9.12, 29.06], [2.89, 6.83, 31.34], [1.0, 5.13, 31.56], [2.83, 11.96, 6.84], [0.94, 13.68, 7.05], [2.84, 11.4, 9.31], [0.94, 9.69, 9.53], [2.84, 13.18, 12.35], [0.95, 11.48, 12.62], [2.84, 9.19, 14.85], [0.95, 10.9, 15.12], [2.84, 11.96, 17.81], [0.95, 13.66, 18.07], [2.84, 11.38, 20.3], [0.95, 9.67, 20.57], [2.84, 13.18, 23.26], [0.95, 11.48, 23.53], [2.84, 9.19, 25.75], [0.95, 10.9, 26.02], [2.9, 11.89, 28.83], [1.0, 13.63, 29.06], [2.9, 11.43, 31.3], [1.0, 9.73, 31.61], [1.02, 6.55, 53.64], [2.92, 7.74, 53.28], [1.02, 4.36, 53.4], [1.02, 8.68, 51.56], [2.91, 5.09, 51.8], [2.91, 0.78, 50.52], [2.91, 9.86, 50.14], [1.02, 6.48, 50.11], [1.02, 13.37, 50.12], [2.92, 2.97, 50.12], [2.91, 7.7, 49.29], [2.91, 12.08, 48.57], [1.02, 2.07, 48.49], [1.03, 6.44, 47.77], [1.02, 11.15, 46.97], [2.92, 0.74, 47.0], [2.92, 7.59, 46.95], [1.02, 4.3, 46.98], [1.02, 13.3, 46.17], [1.02, 8.91, 45.43], [2.91, 5.24, 45.39], [2.92, 0.84, 44.65], [2.92, 9.84, 43.84], [1.02, 6.55, 43.87], [1.02, 13.41, 43.82], [2.92, 2.99, 43.86], [2.92, 7.7, 43.05], [2.91, 12.09, 42.31], [1.03, 2.05, 42.27], [1.02, 6.44, 41.52], [1.02, 11.15, 40.72], [2.92, 0.74, 40.75], [2.92, 7.59, 40.7], [1.02, 4.3, 40.73], [1.03, 13.3, 39.94], [1.02, 8.93, 39.21], [2.91, 5.23, 39.12], [2.92, 0.86, 38.42], [2.91, 9.84, 37.57], [1.02, 6.51, 37.56], [1.02, 13.31, 37.61], [2.91, 2.99, 37.53], [2.92, 7.64, 37.18], [2.91, 12.0, 35.9], [1.02, 1.76, 36.14], [1.02, 11.18, 34.33], [2.91, 0.76, 34.52], [1.01, 13.37, 33.72]], "relaxed_positions_A": [[2.83, 2.82, 6.84], [0.94, 4.54, 7.05], [2.84, 2.26, 9.31], [0.94, 0.55, 9.53], [2.84, 4.04, 12.35], [0.95, 2.34, 12.62], [2.84, 0.05, 14.85], [0.95, 1.75, 15.12], [2.84, 2.82, 17.81], [0.95, 4.52, 18.07], [2.84, 2.23, 20.3], [0.95, 0.53, 20.57], [2.84, 4.04, 23.26], [0.95, 2.34, 23.53], [2.84, 0.05, 25.75], [0.95, 1.75, 26.02], [2.88, 2.82, 28.76], [0.99, 4.53, 29.06], [2.89, 2.21, 31.25], [1.0, 0.54, 31.46], [2.83, 7.39, 6.84], [0.94, 9.11, 7.05], [2.84, 6.83, 9.31], [0.94, 5.12, 9.53], [2.84, 8.61, 12.35], [0.95, 6.91, 12.62], [2.84, 4.62, 14.85], [0.95, 6.33, 15.12], [2.84, 7.39, 17.81], [0.95, 9.09, 18.07], [2.84, 6.81, 20.3], [0.95, 5.1, 20.57], [2.84, 8.61, 23.26], [0.95, 6.91, 23.53], [2.84, 4.62, 25.75], [0.95, 6.33, 26.02], [2.88, 7.42, 28.82], [0.99, 9.11, 29.05], [2.88, 6.81, 31.33], [0.99, 5.12, 31.53], [2.83, 11.96, 6.84], [0.94, 13.68, 7.05], [2.84, 11.4, 9.31], [0.94, 9.69, 9.53], [2.84, 13.18, 12.35], [0.95, 11.48, 12.62], [2.84, 9.19, 14.85], [0.95, 10.9, 15.12], [2.84, 11.96, 17.81], [0.95, 13.66, 18.07], [2.84, 11.38, 20.3], [0.95, 9.67, 20.57], [2.84, 13.18, 23.26], [0.95, 11.48, 23.53], [2.84, 9.19, 25.75], [0.95, 10.9, 26.02], [2.88, 11.88, 28.8], [0.99, 13.62, 29.05], [2.89, 11.4, 31.26], [0.99, 9.72, 31.6], [1.02, 6.55, 53.64], [2.91, 7.74, 53.28], [1.01, 4.36, 53.4], [1.02, 8.68, 51.56], [2.91, 5.09, 51.8], [2.91, 0.78, 50.52], [2.91, 9.86, 50.15], [1.02, 6.48, 50.11], [1.02, 13.37, 50.12], [2.91, 2.97, 50.12], [2.91, 7.7, 49.29], [2.91, 12.08, 48.57], [1.02, 2.07, 48.49], [1.02, 6.44, 47.77], [1.02, 11.16, 46.97], [2.91, 0.74, 47.0], [2.91, 7.59, 46.95], [1.02, 4.3, 46.98], [1.02, 13.3, 46.18], [1.02, 8.91, 45.43], [2.91, 5.24, 45.39], [2.91, 0.84, 44.65], [2.91, 9.84, 43.84], [1.02, 6.55, 43.87], [1.02, 13.41, 43.83], [2.91, 2.99, 43.86], [2.91, 7.7, 43.05], [2.91, 12.09, 42.31], [1.02, 2.05, 42.27], [1.02, 6.44, 41.52], [1.02, 11.16, 40.72], [2.91, 0.74, 40.75], [2.91, 7.59, 40.7], [1.02, 4.3, 40.73], [1.02, 13.29, 39.94], [1.02, 8.93, 39.18], [2.91, 5.24, 39.13], [2.91, 0.84, 38.43], [2.91, 9.85, 37.56], [1.02, 6.52, 37.55], [1.02, 13.31, 37.61], [2.91, 2.99, 37.56], [2.91, 7.64, 37.17], [2.91, 12.01, 35.88], [1.01, 1.79, 36.14], [1.01, 11.21, 34.3], [2.9, 0.79, 34.52], [1.01, 13.4, 33.73]], "largest_force_eV_per_A": 0.022}, "notes_on_the_results": {"warnings": ["YCuS₂'s bare levels, and so the dipole, are those of its partly filled plane, and may be far from a real surface's. So may the line-up, where the crystals hardly bond.", "The calculated cell of GeSe differs in shape from its measured one by over 5%, so the fit and the strains may not be the real crystal's."]}, "run_times": ["structure search with the learned potential PET-MAD and D3 (108 atoms): 177 s on 16 vCPUs (AMD EPYC).", "r²SCAN+rVV10 potentials and edges of a bulk crystal in our DFT code, 2 runs (8 to 16 atoms): 5 to 7 s each on 16 vCPUs (AMD EPYC).", "HSE06 band edges of a bulk crystal in our DFT code, 2 runs (8 to 16 atoms): 10 s each on 16 vCPUs (AMD EPYC).", "r²SCAN+rVV10 relaxation of a slab in our DFT code, 3 runs (48 to 108 atoms): 60 to 141 s each on 16 vCPUs (AMD EPYC).", "r²SCAN+rVV10 single point of a slab in our DFT code, 3 runs (48 to 108 atoms): 25 to 305 s each on 16 vCPUs (AMD EPYC, Intel Xeon)."]}